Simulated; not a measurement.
{"formula": "Mn4O7F", "space_group": "P1", "property": "magnetic ground state among collinear orders", "method": {"name": "r²SCAN+U (U = 1.7 eV on Mn)", "program": "dft", "known_error": "On oxides and halides with a U in our tests, it told rightly whether a magnet has a net moment or is an antiferromagnet in 158 of 184, missed measured ordered moments by 0.3 μB on average, and gave an order to 10 of 11 that really have none. Its competing phases and elements may have used any of our builds. Put on one zero, their energies agreed within 0.13 meV per atom in nine of ten, but about one magnetic run in fifty ended in another state."}, "notes": ["The moments are spins alone, and a site's is that within a sphere whose radius is about 0.4 of its atom's shortest bond.", "A label such as Mn1 counts that element's sites, in the structure's order.", "The polarisation is averaged over about 0.1 eV."], "caution": "Some of these results are doubtful; see the notes after them.", "structure": {"cell": {"a": 4.399, "b": 4.859, "c": 5.397, "alpha": 89.51, "beta": 88.32, "gamma": 89.4}, "sites": [["Mn", "1a", 0, 0, 0], ["Mn", "1a", 0.0041, 0.4826, 0.6939], ["Mn", "1a", 0.5083, 0.9791, 0.4996], ["Mn", "1a", 0.5191, 0.4758, 0.2227], ["O", "1a", 0.2459, 0.157, 0.746], ["O", "1a", 0.2771, 0.1563, 0.2453], ["O", "1a", 0.2832, 0.6539, 0.47], ["O", "1a", 0.7306, 0.3021, 0.463], ["O", "1a", 0.7495, 0.8093, 0.2463], ["O", "1a", 0.7799, 0.8198, 0.7471], ["O", "1a", 0.7801, 0.3178, 0.9726], ["F", "1a", 0.2562, 0.6684, 0.985]], "relaxed_in": "r²SCAN+U (U = 1.7 eV on Mn)", "starting_structure": "a calculated one from the Materials Project"}, "values": {"magnetic_order": "ferromagnetic", "kind_of_order_is_decided_in_this_method": true, "net_moment_μB_per_formula_unit": 13.0, "magnetisation_T": 1.31, "site_moments_μB": {"Mn1": 2.71, "Mn2": 3.22, "Mn3": 2.74, "Mn4": 2.72, "O1": -0.05, "O2": -0.06, "O4": -0.06, "O5": -0.04, "O6": -0.09, "F": 0.04}, "spin_polarisation_at_fermi_level_percent": 100, "whole_band_gap_of_the_insulating_spin_eV": 2.81, "list_of_orders": [{"order": "parallel spins", "energy_meV_per_magnetic_atom": 0}, {"order": "spins opposed in none of the Mn3–Mn4 pairs at 2.83 Å, all of the Mn1–Mn2 pairs at 2.86 Å, none of the Mn1–Mn4 pairs at 3.33 Å, none of the Mn2–Mn4 pairs at 3.36 Å, half of the Mn2–Mn3 pairs at 3.43 Å, none at 3.48 Å and half of the Mn1–Mn4 pairs at 3.51 Å", "energy_meV_per_magnetic_atom": 4.4}, {"order": "spins opposed in none of the Mn3–Mn4 pairs at 2.83 Å, all of the Mn1–Mn2 pairs at 2.86 Å, all of the Mn1–Mn4 pairs at 3.33 Å, none of the Mn2–Mn4 pairs at 3.36 Å, half of the Mn2–Mn3 pairs at 3.43 Å, none at 3.48 Å and half of the Mn1–Mn4 pairs at 3.51 Å", "energy_meV_per_magnetic_atom": 7.3}, {"order": "spins opposed in none of the Mn3–Mn4 pairs at 2.83 Å, none of the Mn1–Mn2 pairs at 2.86 Å, all of the Mn1–Mn4 pairs at 3.33 Å, half of the Mn2–Mn4 pairs at 3.36 Å, all of the Mn2–Mn3 pairs at 3.43 Å, none at 3.48 Å and half of the Mn1–Mn4 pairs at 3.51 Å", "energy_meV_per_magnetic_atom": 8.4}, {"order": "spins opposed in all of the Mn3–Mn4 pairs at 2.83 Å, all of the Mn1–Mn2 pairs at 2.86 Å, all of the Mn1–Mn4 pairs at 3.33 Å, none of the Mn2–Mn4 pairs at 3.36 Å, half of the Mn2–Mn3 pairs at 3.43 Å, all at 3.48 Å and half of the Mn1–Mn4 pairs at 3.51 Å", "energy_meV_per_magnetic_atom": 9.3}]}, "ground_state": {"method": "r²SCAN+U", "program": "dft", "energy_above_hull_meV_per_atom": 54}, "notes_on_the_results": {"notes": ["By their coarse meshes of k-points, the list's energies can be several meV off.", "This is the lowest state found from 35 collinear starts. The list's distances and energies, per Mn, are from rougher runs with fewer k-points, on the structure relaxed from parallel spins. An order that turns over less often, as with two layers up and two down, or unevenly, as with one spin in four, lies closer to parallel spins, at +4.4 meV per Mn in the rougher runs, but isn't counted as the best other state. At least one more order whose period is longer than the shortest in its direction lies closer too, and isn't counted either. The list leaves out further states, from +8.2 up.", "The electrons with a U may settle in several states, and this is the lowest that a search found in this cell.", "It is a half-metal, with its gap in the minority spin.", "The crystal comes out as a metal with its U, which suits insulators: a U favours moments, and an order of charges or orbitals that would open a gap can be missed."]}}